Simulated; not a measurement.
{"formula": "Ca2Eu2BiAsO", "space_group": "I4mm", "property": "relaxed structure and formation energy", "method": {"name": "r²SCAN+rVV10", "program": "dft"}, "notes": ["A learned potential took the relaxation's first steps, and DFT finished it. No distortion of lower symmetry was looked for, except any that an order of spins or orbitals brings, so the crystal may be unstable against one.", "The hull is built from a list of measured and predicted phases of these elements, in the same method. Most of those were relaxed by a learned potential and then loosely by DFT, which in a few left the potential's cell as it was.", "Without spin–orbit coupling, which lowers free atoms of Tl, Pb, Bi and Po, the cohesive energy is too high.", "A label such as Eu1 counts that element's sites, in the structure's order.", "Our list of phases has no other structure of this formula, so none was compared.", "r²SCAN can make the volume of a compound of divalent Eu 5% too small."], "caution": "Some of these results are doubtful; see the notes after them.", "values": {"formation_energy_eV_per_atom": -1.868, "energy_above_hull_meV_per_atom": 11, "cohesive_energy_eV_per_atom": 4.39, "band_gap_eV": 0.0, "states_at_fermi_level_per_eV_per_atom": 0.08, "unenhanced_sommerfeld_coefficient_mJ_per_K2_per_mol_of_atoms": 0.18, "density_g_per_cm3": 6.35, "volume_Å3_per_atom": 25.57, "magnetic_order": "ferromagnetic", "kind_of_order_is_decided_in_this_method": false, "net_moment_μB_per_formula_unit": 14.0, "formation_energy_with_spin_orbit_eV_per_atom": -1.858, "band_gap_with_spin_orbit_eV": 0.0, "states_at_fermi_level_with_spin_orbit_per_eV_per_atom": null, "dimensions_of_bonding": 3, "is_polar": true, "nearest_neighbours_Å": {"Ca–O": 2.33, "Eu–O": 2.47, "Eu–As": 3.09, "Ca–Bi": 3.31}, "neighbours": {"Ca": "2 O at 2.33 Å (172° apart), 2 As at 3.13 Å, 4 Ca at 3.28 Å and 2 Bi at 3.31 Å", "Eu1": "1 O at 2.47 Å, 4 As at 3.32 Å and 1 Bi at 3.33 Å", "Eu2": "1 As at 3.09 Å, 1 O at 3.26 Å and 4 Bi at 3.37 Å", "Bi": "4 Ca at 3.31 Å and 5 Eu (1 at 3.33 and 4 at 3.37 Å)", "As": "5 Eu (1 at 3.09 and 4 at 3.32 Å) and 4 Ca at 3.13 Å", "O": "4 Ca at 2.33 Å and 2 Eu at 2.47 and 3.26 Å"}, "shortest_distances_of_other_pairs_Å": {"Ca–Eu": 3.5}, "lowest_mixture_of_other_formulas": [{"formula": "Ca2Eu2As2O", "space_group": "I4/mmm", "share_of_atoms": 0.5, "formation_energy_eV_per_atom": -1.99, "structure_is_from": "OQMD"}, {"formula": "Ca2Eu2Bi2O", "space_group": "I4/mmm", "share_of_atoms": 0.5, "formation_energy_eV_per_atom": -1.768, "structure_is_from": "OQMD"}], "energy_above_that_mixture_meV_per_atom": 11}, "structure": {"cell": {"a": 4.641, "c": 16.614}, "sites": [["Ca", "4b", 0, 0.5, 0], ["Eu", "2a", 0, 0, 0.158], ["Eu", "2a", 0, 0, 0.8131], ["Bi", "2a", 0, 0, 0.3583], ["As", "2a", 0, 0, 0.6268], ["O", "2a", 0, 0, 0.0096]], "relaxed_in": "r²SCAN+rVV10", "before_relaxation": {"source": "a calculated one from the Open Quantum Materials Database", "space_group": "I4mm", "cell": {"a": 4.667, "c": 16.513}, "sites": [["Ca", "4b", 0, 0.5, 0], ["Eu", "2a", 0, 0, 0.1553], ["Eu", "2a", 0, 0, 0.8163], ["Bi", "2a", 0, 0, 0.3561], ["As", "2a", 0, 0, 0.6272], ["O", "2a", 0, 0, 0.0084]]}}, "notes_on_the_results": {"notes": ["The values with spin–orbit coupling rest on a further run, with no atom moved and the spins started along c. All the others leave it out. The states vary steeply with energy near the Fermi level, so their average can be far from the density at that level itself.", "The states at the Fermi level are averaged over about 0.1 eV. Its bands overlap so little that this average may be what gives it most of them, so they and the Sommerfeld coefficient are only rough.", "Through its 2 As and 2 O, Ca shares faces with 2 Eu, edges with 4 Ca, and corners with 4 Ca (Ca–As/O–Ca 96 to 172°) and 8 Eu. Through its 4 As and 1 O, Eu1 shares faces with 4 Ca, edges with 4 Eu, and corners with 8 Ca and 9 Eu (Eu–As/O–Eu 81 to 180°). Through its 1 As and 1 O, Eu2 shares corners with 8 Ca and 5 Eu (Eu–As/O–Eu 81 to 180°). That count leaves out Bi.", "The formation energy is relative to fcc Ca, distorted bcc Eu (antiferromagnetic in r²SCAN+rVV10), rhombohedral Bi, grey As and O₂ molecules.", "The magnetic order is undecided, since the lowest states are too close to rank with confidence.", "Any gap is under 0.05 eV, as the valence and conduction bands touch or nearly do. r²SCAN puts europium's filled 4f states too high, which often closes a gap, and then makes its magnetic order unreliable. In that functional the crystal's electrons nearly fill whole bands, so the real one may well be a semiconductor.", "With spin–orbit coupling any gap is at most 0.02 eV.", "r²SCAN+rVV10 can choose the wrong magnetic order in a metal."], "on_the_method": {"known_error": "On compounds with a large volume per atom in our tests, it missed measured formation enthalpies by 0.06 eV per atom and volumes by 1.7% on average. Its competing phases and elements may have used any of our builds. Put on one zero, their energies agreed within 0.13 meV per atom in nine of ten, but about one magnetic run in fifty ended in another state."}}, "run_times": {"relaxation_and_ground_state": ["The learned potential PET-OMat, first guess at the structure, which DFT may not use (7 atoms): 8 s on 4 vCPUs (AMD EPYC).", "r²SCAN+rVV10 single point, 6 runs (7 atoms, spin-polarised): from 24 s (243 k-points, light settings) to 77 s (432 k-points, light settings) on 4 vCPUs, summing to 3.9 min.", "r²SCAN+rVV10 single point, 11 runs (spin-polarised): from 10 s (14 atoms, 128 k-points, light settings) to 87 s (28 atoms, 64 k-points, light settings) on 16 vCPUs, summing to 7.3 min.", "r²SCAN+rVV10 relaxation (7 atoms, 243 k-points, spin-polarised, 5 steps): 32 s on 16 vCPUs (Intel Xeon).", "r²SCAN+rVV10 single point with band energies, 8 runs (7 atoms, 512 k-points, spin-polarised): from 11 s (bands at 13 k-points) to 92 s (bands at 387 k-points) on 16 vCPUs, summing to 4.9 min.", "r²SCAN+rVV10 single point with density of states (7 atoms, 147 k-points, 1,176-point k-mesh for the density of states, spin-polarised): 20 s on 16 vCPUs (Intel Xeon).", "r²SCAN+rVV10+SOC single point with density of states (7 atoms, 147 k-points, 1,176-point k-mesh for the density of states): 2.9 min on 16 vCPUs (Intel Xeon).", "r²SCAN+rVV10+SOC single point with band energies, 2 runs (7 atoms, 147 k-points): 22 s (bands at 14 k-points) and 49 s (with a search for the band edges over many further k-points) on 16 vCPUs (Intel Xeon).", "Together these used 4.8 vCPU-hours."]}}